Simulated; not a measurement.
{"title": "Selective deposition: binding and first reactions of Ru(EtCp)₂ [bis(ethylcyclopentadienyl)ruthenium] on amorphous Ta₂O₅ with 4.7 OH per nm²", "notation": "A star marks what is bound to the surface. EtCp is ethylcyclopentadienyl.", "series": [{"series": "Selective deposition: Ru(EtCp)₂ [bis(ethylcyclopentadienyl)ruthenium] on each surface", "what_changes": "the surface"}, {"series": "Selective deposition: each precursor on amorphous Ta₂O₅ with 4.7 OH per nm²", "what_changes": "the precursor"}], "method": {"slab": "The slab was cut from a glass that the learned potential PET-MAD-S 1.6 quenched from the melt, and that r²SCAN+rVV10 relaxed to zero stress. Its lower part is held, and carries three split water molecules. That potential placed the water, and annealed the slab, and r²SCAN+rVV10 then chose among several forms. For this record DFT relaxed all but the 49 held atoms of the slab's 102 (Ta₂₄H₁₂O₆₆), in a periodic cell of 11.13 by 11.42 Å at 92° (1.27 nm²) that is 35 Å high.", "dft": "Plane-wave PAW DFT, with a cutoff of 540 eV (around which the plane waves fade out), the Γ point alone, Gaussian smearing of 0.01 eV and a dipole correction. Each gas is one molecule in a box, at the same cutoff. Structures were converged on r²SCAN+rVV10's own forces, to 0.03 eV/Å unless a doubt says otherwise, by our optimiser, in which a learned potential only chooses the next point. Each energy is then a single point with a search for lower electronic states, magnetic ones included. The values in HSE06-D3(BJ), optB88-vdW, rev-vdW-DF2 and ωB97M-V are such single points on r²SCAN+rVV10's structures, and not those methods' own minima or saddles.", "search_for_poses": "Poses of the whole molecule were proposed by the learned potential PET-MAD-S 1.6.0 and another learned potential, from 240 starts and by brief heating. DFT relaxed 7 of the lowest. The bound state is the lowest that stayed whole, of those and of the reactions' own starts, and a lower one may exist.", "search_for_reactions": "The sorts of reaction were chosen by rule, from the molecule's groups and the face's sites. Each was searched with the potential PET-MAD (PET-MAD-S 1.6, learned from r²SCAN without spin), with D3(BJ) added, from many docked starts at a few sites of each kind and from the lowest poses, by climbing from half-made bonds and by driving them. A second search with a learned potential proposed further paths. DFT followed the likeliest paths of the likeliest sorts, going by their tops and by how firmly their products are held. A product is its own path's, and a lower one may lie at another site. A saddle has a negative curvature in DFT, and was followed down on both sides. No barrier was searched for between the gas, the bound state and a path's own start. A lower path, or another reaction altogether, may exist.", "warnings": "The optimiser's points go through the program's interface for dynamics, which can warn of a trajectory's energy whenever the search jumps to an unrelated structure. A real change of electronic state at a given structure shows against its single point, and is then listed as a doubt.", "states": "All of these are r²SCAN+rVV10's, unless a key names another method. An atom's number is its place in the cell, and a bonded neighbour is any atom within about 1.3 times the sum of the covalent radii, which at a saddle can be a mere contact. Energies count from the surface before the step, with any arriving gas far away. An imaginary wavenumber is from DFT's curvature along a direction that the optimiser's model gave, so its size is a lower limit. A slab's gap and edges are those of the whole thin slab at its k-points, surface states and underside included, so they aren't the material's own. Where a molecule has no bound empty level, its LUMO is a state of its box. The dipole is the whole cell's, and is positive where its positive end is on top. Lists of vibrations hold the other atoms still, and so can give a smaller imaginary one. Positions are those of the molecule and the atoms that hold it, with the vacuum along +z."}, "known_errors": ["This method's transition states missed our check against measurements: r²SCAN+rVV10 put 18 of 19, mostly of small molecules on silicon and metals, lower against the gas than experiments do, and was off by 0.38 eV on average (76% of their mean size, or 3.7 decades in a rate at 250 °C), and rev-vdW-DF2 by 0.30 eV (59%). A second check judged r²SCAN+rVV10's mean errors by pass marks that we fixed beforehand. Its measurements are mostly of small molecules, and its desorptions mostly of weakly bound ones, near 200 K. The 55 free-energy barriers to desorption from metals were 22% off, mostly too high, which passes, but is no better than guessing one value for all (rev-vdW-DF2 was 30% off, mostly too low, and misses). Without Au and Ag r²SCAN+rVV10's error is 32%, which would miss. The 31 on bare oxides and graphite were 18% off, which passes (rev-vdW-DF2 was 29% off, and misses). The 20 prefactors of desorption were 1.5 decades off, mostly too high, which only just passes, but is no better than guessing one value for all. The 16 free-energy barriers to a first reaction on metals were 26% off, mostly too low, which misses (rev-vdW-DF2 was 26% off, mostly too low, and misses). The 14 free-energy barriers to a layer's decomposition on metals were 51% off, mostly too high, which misses, and is no better than guessing one value for all (rev-vdW-DF2 was 50% off, and misses). The worst was four times too high, in a perfect layer that left its fragments no free site, and 3 more layers gave no value. The 10 chances that a precursor reacts at a collision were 4.2 decades off, too high in 8, which misses, and is no better than guessing one value for all (rev-vdW-DF2 was 4.0 decades off, too high in 8, and misses). About half of those references are our estimates from the dose that saturates a face, whereas the calculation is for its best site. The 12 chances that H₂ or CH₄ reacts at a collision with a metal were 1.6 decades off, too high in 12, which passes (rev-vdW-DF2 was 1.0 decades off, too high in 10, and passes). The 43 full layers' densities were 27% off, which misses. On metals the outcome was right for 42 of 43 molecules that react on heating, and 18 of 27 that leave whole, which misses. Another 5 of its slowest cases hadn't ended. No rate was checked for a precursor of Mo, Ru or Hf, on a native oxide, or for any precursor on a layer.", "In r²SCAN+rVV10, 39 bound states moved by 0.02 eV on average (1% of the binding), and by 0.2 eV at most. The tops of 34 fastest reactions moved by 0.11 eV (11% of the barrier): four were lower by 0.1 to 0.5 eV, and three were higher, the worst by 0.8 and 1.2 eV. Once a slower reaction's top fell by 0.5 eV, which made it the fastest. Both searches share their potentials and their rules for sites, so they can miss the same path.", "Outside the rates, energies are electronic ones, extrapolated to no smearing, with no zero-point, thermal or entropy terms and no spin–orbit coupling. They hold for this slab and coverage, and the slab's size wasn't varied for this case.", "The face is one ideal slab, without steps, defects or impurities other than any that its description names, and it carries one such molecule in each cell.", "These are calculated steps on ideal slabs, and no forecast of whether or where a film grows, even where the methods agree. A rule that we built on such steps called 22 of 50 published cases of selective deposition rightly (44%), where always saying “no selectivity” gets 25.", "The Ta₂O₅ slab isn't in its lowest form. The values here count from the slab as it was prepared, unless they say otherwise."], "doubts": ["This is one patch of 1.3 nm² of one glass, whose sites differ from each other and from other patches'."], "binding": {"value": {"quantity": "adsorption energy, which is negative where it binds. With its sign turned it's the barrier to desorption, if none lies in the way of adsorption", "eV": {"r²SCAN+rVV10": -1.41, "HSE06-D3(BJ)": -1.63, "optB88-vdW": -1.55, "rev-vdW-DF2": -1.19, "ωB97M-V": -1.48}, "agreement": "The slab's 5 methods with dispersion agree on the sign, and span 0.44 eV, or 31% of r²SCAN+rVV10's value."}, "relaxed_poses_above_the_lowest_in_r²SCAN+rVV10_eV": "0.00, 0.01, 0.04, 0.06, 0.11, 0.13, 0.19. These are the relaxations' own energies, before any search for a lower magnetic state.", "shortest_distances_Å": {"its Ru to the face's H": 2.55}, "states": {"the surface alone": {"bonded_neighbours_Å": {"H98": "O97 0.96", "H99": "O82 0.96"}, "bader_charges_e": {"H98": 0.58, "H99": 0.62}, "gap_eV": {"r²SCAN+rVV10": 3.77, "HSE06-D3(BJ)": 4.87}, "band_edges_from_the_vacuum_eV": {"r²SCAN+rVV10": {"highest_filled": -6.63, "lowest_empty": -2.87}, "HSE06-D3(BJ)": {"highest_filled": -7.41, "lowest_empty": -2.54}}, "dipole_e_Å": 0.37}, "the free molecule": {"bonded_neighbours_Å": {"Ru103": "10 C at 2.18 to 2.19", "C110": "H119 1.08, C109 1.43, C104 1.43, Ru103 2.18"}, "bader_charges_e": {"Ru103": 0.66, "C110": -0.11}, "homo_lumo_gap_eV": {"r²SCAN+rVV10": 4.27, "HSE06-D3(BJ)": 5.01}}, "the bound molecule": {"bonded_neighbours_Å": {"H98": "O97 0.97", "H99": "O82 0.97", "Ru103": "10 C at 2.18 to 2.20", "C110": "H119 1.08, C109 1.43, C104 1.44, Ru103 2.19"}, "bader_charges_e": {"H98": 0.59, "H99": 0.63, "Ru103": 0.64, "C110": -0.17, "sum over the atoms from the gas": 0.08}, "gap_eV": {"r²SCAN+rVV10": 2.18, "HSE06-D3(BJ)": 3.25}, "dipole_e_Å": 0.53}}, "vibrations": {"method": "r²SCAN+rVV10, harmonic, with imaginary wavenumbers written as negative", "moving_atoms": "C14H18Ru", "zero_point_energy_less_the_reactants_eV": 0.04, "wavenumbers_per_cm": [3229, 3228, 3224, 3221, 3214, 3210, 3207, 3206, 3118, 3098, 3094, 3085, 3054, 3032, 3018, 3017, 3015, 2981, 1509, 1495, 1491, 1489, 1487, 1477, 1476, 1462, 1420, 1410, 1399, 1393, 1391, 1389, 1381, 1367, 1332, 1331, 1288, 1284, 1247, 1242, 1233, 1216, 1096, 1079, 1075, 1070, 1066, 1057, 1051, 1050, 1032, 1029, 987, 979, 935, 919, 916, 908, 887, 877, 864, 858, 844, 838, 831, 820, 793, 790, 686, 643, 617, 610, 604, 596, 486, 463, 444, 417, 400, 384, 344, 335, 274, 264, 243, 231, 196, 177, 119, 112, 98, 79, 70, 67, 54, 48, 36, 27, 19]}, "positions_Å": "O82 -2.69 4.24 17.68; O97 2.49 5.30 15.74; H98 2.32 4.57 16.36; H99 -1.80 4.30 18.08; Ru103 2.06 3.29 18.54; C104 0.32 3.23 17.22; C105 0.16 2.23 18.24; C106 -0.05 0.76 18.04; C107 0.61 0.20 16.78; C108 0.13 2.90 19.50; C109 0.27 4.31 19.27; C110 0.38 4.51 17.86; H111 0.37 3.05 16.16; H112 0.31 0.23 18.93; H113 -1.13 0.58 17.98; H114 0.21 0.66 15.88; H115 0.45 -0.88 16.70; H116 1.68 0.38 16.81; H117 0.02 2.42 20.46; H118 0.27 5.08 20.03; H119 0.48 5.47 17.36; C120 3.83 3.77 19.72; C121 3.65 2.35 19.69; C122 3.50 1.44 20.87; C123 4.85 0.86 21.30; C124 3.76 1.94 18.32; C125 3.99 3.10 17.52; C126 4.03 4.24 18.39; H127 3.81 4.39 20.61; H128 3.04 1.99 21.69; H129 2.82 0.63 20.61; H130 5.55 1.66 21.56; H131 5.29 0.27 20.50; H132 4.74 0.22 22.18; H133 3.70 0.93 17.97; H134 4.14 3.12 16.45; H135 4.20 5.26 18.08"}, "reactions": [{"sort": "exchange of its EtCp with the face's O–H", "equation": "O–H* + Ru(EtCp)₂ → O–Ru(EtCp)* + EtCpH", "reacting_bonds": {"where_the_path's_search_began": "at an OH bonded to two Ta, with that group's own hydrogen, from a start that also touches an O atom bonded to two Ta", "bonds_to_form": ["H96–C104", "Ru103–O79"], "bonds_to_break": ["O79–H96"], "pairs_that_the_search_drew_together": ["Ru103–O71"], "bonds_free_to_break_or_stay": ["Ru103–C104", "Ru103–C105", "Ru103–C108", "Ru103–C109", "Ru103–C110"]}, "outcome": "One saddle was found on the path.", "values": [{"quantity": "barrier, from the bound molecule to the highest saddle", "eV": {"r²SCAN+rVV10": 1.54, "HSE06-D3(BJ)": 1.72, "optB88-vdW": 1.39, "rev-vdW-DF2": 1.47, "ωB97M-V": 1.73}, "agreement": "The slab's 5 methods with dispersion span 0.34 eV, or 22% of r²SCAN+rVV10's value."}, {"quantity": "energy of the highest saddle, from the reactants apart", "eV": {"r²SCAN+rVV10": 0.13, "HSE06-D3(BJ)": 0.1, "optB88-vdW": -0.16, "rev-vdW-DF2": 0.27, "ωB97M-V": 0.24}, "agreement": "The slab's 5 methods with dispersion disagree on the sign, and span 0.43 eV, or 331% of r²SCAN+rVV10's value."}, {"quantity": "reaction energy with all the products on the surface, from the reactants apart", "eV": {"r²SCAN+rVV10": -0.1, "HSE06-D3(BJ)": -0.05, "optB88-vdW": -0.39, "rev-vdW-DF2": 0.07, "ωB97M-V": 0.03}, "agreement": "The slab's 5 methods with dispersion disagree on the sign, and span 0.46 eV, or 460% of r²SCAN+rVV10's value."}, {"quantity": "reaction energy with the by-product in the gas, from the reactants apart", "eV": {"r²SCAN+rVV10": 0.91, "HSE06-D3(BJ)": 0.83, "optB88-vdW": 0.63, "rev-vdW-DF2": 0.96, "ωB97M-V": 1.01}, "agreement": "The slab's 5 methods with dispersion agree on the sign, and span 0.38 eV, or 42% of r²SCAN+rVV10's value."}, {"quantity": "desorption energy of the by-product, which includes the surface's relaxation afterwards, with no barrier searched for", "eV": {"r²SCAN+rVV10": 1.01, "HSE06-D3(BJ)": 0.88, "optB88-vdW": 1.02, "rev-vdW-DF2": 0.89, "ωB97M-V": 0.99}, "agreement": "The slab's 5 methods with dispersion agree on the sign, and span 0.14 eV, or 14% of r²SCAN+rVV10's value."}], "states": [{"state": "the path's start", "is": "a minimum", "energy_eV": -1.13, "lengths_Å": {"H96–C104": 2.46, "Ru103–O79": 3.48, "O79–H96": 0.98, "Ru103–O71": 4.25, "Ru103–C104": 2.21, "Ru103–C105": 2.21, "Ru103–C108": 2.18, "Ru103–C109": 2.17, "Ru103–C110": 2.19}, "bonded_neighbours_Å": {"O71": "Ta62 1.91, Ta74 1.98", "O79": "H96 0.98, Ta62 2.09, Ta77 2.14", "H96": "O79 0.98", "Ru103": "10 C at 2.17 to 2.21", "C104": "H111 1.08, C110 1.43, C105 1.43, Ru103 2.21", "C105": "C104 1.43, C108 1.43, C106 1.50, Ru103 2.21", "C108": "H117 1.08, C109 1.43, C105 1.43, Ru103 2.18", "C109": "H118 1.08, C110 1.43, C108 1.43, Ru103 2.17", "C110": "H119 1.08, C109 1.43, C104 1.43, Ru103 2.19"}, "bader_charges_e": {"O71": -1.23, "O79": -1.3, "H96": 0.6, "Ru103": 0.62, "C104": -0.14, "C105": -0.1, "C108": -0.12, "C109": -0.11, "C110": -0.12, "sum over the atoms from the gas": 0.08}, "gap_eV": {"r²SCAN+rVV10": 2.01, "HSE06-D3(BJ)": 3.04}, "dipole_e_Å": 0.52}, {"state": "the saddle", "is": "a saddle", "energy_eV": 0.13, "lengths_Å": {"H96–C104": 1.1, "Ru103–O79": 2.97, "O79–H96": 2.1, "Ru103–O71": 3.76, "Ru103–C104": 2.48, "Ru103–C105": 2.26, "Ru103–C108": 2.2, "Ru103–C109": 2.19, "Ru103–C110": 2.21}, "angles_deg": {"O79–H96–C104": 143, "Ru103–C104–H96": 85, "H96–O79–Ru103": 59, "C104–Ru103–O79": 67, "C105–Ru103–O79": 93, "C108–Ru103–O79": 127, "C109–Ru103–O79": 118, "C110–Ru103–O79": 81}, "imaginary_wavenumber_per_cm": 38, "bonded_neighbours_Å": {"O71": "Ta62 1.93, Ta74 1.95", "O79": "Ta62 1.97, Ta77 2.00", "H96": "C104 1.10", "Ru103": "10 C at 2.12 to 2.48", "C104": "H96 1.10, H111 1.10, C110 1.50, C105 1.51, Ru103 2.48", "C105": "C108 1.40, C106 1.50, C104 1.51, Ru103 2.26", "C108": "H117 1.08, C105 1.40, C109 1.44, Ru103 2.20", "C109": "H118 1.08, C110 1.40, C108 1.44, Ru103 2.19", "C110": "H119 1.08, C109 1.40, C104 1.50, Ru103 2.21"}, "bader_charges_e": {"O71": -1.24, "O79": -1.24, "H96": 0.1, "Ru103": 0.77, "C104": -0.04, "C105": -0.12, "C108": -0.1, "C109": -0.09, "C110": -0.11}, "gap_eV": {"r²SCAN+rVV10": 2.28, "HSE06-D3(BJ)": 3.39}, "dipole_e_Å": 1.18}, {"state": "the path's end", "is": "a minimum", "energy_eV": -0.1, "lengths_Å": {"H96–C104": 1.09, "Ru103–O79": 2.29, "O79–H96": 2.37, "Ru103–O71": 3.29, "Ru103–C104": 2.75, "Ru103–C105": 2.31, "Ru103–C108": 2.17, "Ru103–C109": 2.18, "Ru103–C110": 2.3}, "bonded_neighbours_Å": {"O71": "Ta62 1.92, Ta74 1.95", "O79": "Ta62 2.03, Ta77 2.06, Ru103 2.29", "H96": "C104 1.09", "Ru103": "9 C at 2.16 to 2.31, O79 2.29", "C104": "H96 1.09, H111 1.10, C110 1.51, C105 1.51", "C105": "C108 1.41, C106 1.50, C104 1.51, Ru103 2.31", "C108": "H117 1.08, C105 1.41, C109 1.43, Ru103 2.17", "C109": "H118 1.08, C110 1.40, C108 1.43, Ru103 2.18", "C110": "H119 1.08, C109 1.40, C104 1.51, Ru103 2.30"}, "bader_charges_e": {"O71": -1.24, "O79": -1.24, "H96": 0.05, "Ru103": 0.86, "C104": 0.06, "C105": -0.1, "C108": -0.11, "C109": -0.09, "C110": -0.11}, "gap_eV": {"r²SCAN+rVV10": 2.58, "HSE06-D3(BJ)": 3.56}, "dipole_e_Å": 1.04}, {"state": "the surface after the step", "is": "a minimum", "lengths_Å": {"Ru103–O79": 2.09, "Ru103–O71": 2.06}, "bonded_neighbours_Å": {"O71": "Ta62 2.00, Ta74 2.02, Ru103 2.06", "O79": "Ta62 2.02, Ta77 2.06, Ru103 2.09", "Ru103": "O71 2.06, O79 2.09, C120 2.10, C121 2.11, C125 2.11, C124 2.12, C126 2.15"}, "bader_charges_e": {"O71": -1.26, "O79": -1.24, "Ru103": 0.81}, "gap_eV": {"r²SCAN+rVV10": 2.19, "HSE06-D3(BJ)": 3.27}, "band_edges_from_the_vacuum_eV": {"r²SCAN+rVV10": {"highest_filled": -4.95, "lowest_empty": -2.76}, "HSE06-D3(BJ)": {"highest_filled": -5.69, "lowest_empty": -2.42}}, "dipole_e_Å": 0.51}, {"state": "the leaving gas", "is": "a molecule of C₇H₁₀", "lengths_Å": {"H96–C104": 1.1}, "bonded_neighbours_Å": {"H96": "C104 1.10", "C104": "H96 1.10, H111 1.10, C110 1.50, C105 1.50", "C105": "C108 1.35, C106 1.49, C104 1.50", "C108": "H117 1.08, C105 1.35, C109 1.46", "C109": "H118 1.08, C110 1.35, C108 1.46", "C110": "H119 1.08, C109 1.35, C104 1.50"}, "bader_charges_e": {"H96": 0.02, "C104": 0.01, "C105": -0.04, "C108": -0.05, "C109": -0.04, "C110": -0.05}, "homo_lumo_gap_eV": {"r²SCAN+rVV10": 3.97, "HSE06-D3(BJ)": 4.78}}], "vibrations_at_its_top": {"method": "r²SCAN+rVV10, harmonic, with imaginary wavenumbers written as negative", "moving_atoms": "C14H19O2Ru", "zero_point_energy_less_the_reactants_eV": 0.03, "wavenumbers_per_cm": [3240, 3220, 3211, 3210, 3199, 3194, 3172, 3116, 3114, 3101, 3087, 3051, 3045, 3030, 3004, 2996, 2992, 2954, 2930, 1509, 1509, 1505, 1496, 1490, 1488, 1473, 1470, 1447, 1425, 1412, 1396, 1394, 1383, 1380, 1374, 1343, 1336, 1315, 1293, 1272, 1245, 1240, 1232, 1202, 1110, 1107, 1088, 1084, 1071, 1063, 1060, 1054, 1039, 1034, 996, 994, 970, 950, 928, 919, 911, 904, 892, 874, 869, 846, 833, 832, 787, 777, 772, 714, 655, 608, 600, 589, 578, 566, 535, 472, 461, 450, 426, 424, 382, 355, 345, 336, 296, 292, 286, 262, 258, 229, 227, 188, 152, 146, 126, 113, 101, 84, 78, 58, 45, 34, 27, -75]}, "positions_Å": {"the saddle": "Ta62 8.14 10.21 14.21; O71 8.61 8.46 14.89; Ta74 9.63 7.03 14.05; Ta77 6.19 11.70 16.04; O79 7.92 10.71 16.11; H96 9.60 11.95 16.36; Ru103 10.09 9.97 18.00; C104 10.68 11.94 16.61; C105 10.93 12.06 18.09; C106 10.40 13.19 18.93; C107 8.93 13.05 19.30; C108 11.91 11.13 18.46; C109 12.17 10.25 17.36; C110 11.34 10.62 16.30; H111 11.10 12.77 16.01; H112 11.01 13.27 19.83; H113 10.54 14.12 18.37; H114 8.29 12.95 18.42; H115 8.60 13.90 19.90; H116 8.76 12.15 19.90; H117 12.38 11.07 19.43; H118 12.87 9.42 17.35; H119 11.33 10.14 15.33; C120 10.39 8.36 19.35; C121 9.33 9.16 19.91; C122 9.28 9.75 21.28; C123 10.56 10.43 21.75; C124 8.29 9.16 18.96; C125 8.65 8.31 17.86; C126 9.94 7.80 18.10; H127 11.35 8.17 19.81; H128 8.44 10.46 21.33; H129 9.02 8.94 21.98; H130 10.78 11.30 21.14; H131 11.41 9.75 21.69; H132 10.46 10.75 22.79; H133 7.38 9.74 19.03; H134 8.09 8.13 16.95; H135 10.52 7.16 17.45", "the surface after the step": "Ta62 8.10 10.31 14.07; O71 8.51 8.52 14.86; Ta74 9.65 7.03 14.11; Ta77 6.16 11.73 16.06; O79 7.88 10.59 16.05; Ru103 9.06 9.02 16.77; C120 11.02 8.72 17.48; C121 10.40 9.81 18.19; C122 10.84 11.24 18.22; C123 11.52 11.71 16.94; C124 9.26 9.28 18.86; C125 9.16 7.88 18.54; C126 10.28 7.53 17.72; H127 11.89 8.79 16.84; H128 9.97 11.86 18.44; H129 11.53 11.37 19.07; H130 10.86 11.60 16.08; H131 12.43 11.13 16.74; H132 11.80 12.76 17.01; H133 8.55 9.85 19.45; H134 8.38 7.21 18.85; H135 10.49 6.55 17.32"}}, {"sort": "scission of its Ru–EtCp bond", "equation": "Ru(EtCp)₂ → Ru(EtCp)* + EtCp*", "reacting_bonds": {"where_the_path's_search_began": "with the molecule's Ru brought to an OH bonded to one Ta, and its C to a Ta atom bonded to five O, across the bond between those", "bonds_to_form": ["Ru103–O82", "C109–Ta72"], "bonds_to_break": ["Ru103–C104", "Ru103–C105", "Ru103–C108", "Ru103–C109", "Ru103–C110"], "bonds_free_to_break_or_stay": ["O82–Ta72"]}, "outcome": "Two saddles were found on the path. Another proposed path has a saddle 0.74 eV lower in r²SCAN+rVV10, but was passed over, as its product was poorer or its other stages higher or not found.", "values": [{"quantity": "barrier, from the bound molecule to the highest saddle", "eV": {"r²SCAN+rVV10": 3.0, "HSE06-D3(BJ)": 3.22, "optB88-vdW": 2.84, "rev-vdW-DF2": 3.02, "ωB97M-V": 3.09}, "agreement": "The slab's 5 methods with dispersion span 0.38 eV, or 13% of r²SCAN+rVV10's value."}, {"quantity": "energy of the highest saddle, from the reactants apart", "eV": {"r²SCAN+rVV10": 1.6, "HSE06-D3(BJ)": 1.59, "optB88-vdW": 1.29, "rev-vdW-DF2": 1.82, "ωB97M-V": 1.61}, "agreement": "The slab's 5 methods with dispersion agree on the sign, and span 0.53 eV, or 33% of r²SCAN+rVV10's value."}, {"quantity": "reaction energy with all the products on the surface, from the reactants apart", "eV": {"r²SCAN+rVV10": 1.12, "HSE06-D3(BJ)": 1.12, "optB88-vdW": 0.82, "rev-vdW-DF2": 1.36, "ωB97M-V": 1.19}, "agreement": "The slab's 5 methods with dispersion agree on the sign, and span 0.54 eV, or 48% of r²SCAN+rVV10's value."}], "states": [{"state": "saddle 2", "is": "a saddle", "energy_eV": 1.6, "lengths_Å": {"Ru103–O82": 2.17, "C109–Ta72": 2.57, "Ru103–C104": 3.05, "Ru103–C105": 2.97, "Ru103–C108": 3.78, "Ru103–C109": 4.24, "Ru103–C110": 3.85, "O82–Ta72": 1.99}, "angles_deg": {"C104–Ru103–O82": 67, "C105–Ru103–O82": 72, "C108–Ru103–O82": 55, "C109–Ru103–O82": 41, "C110–Ru103–O82": 48, "Ta72–O82–Ru103": 133, "Ru103–C109–Ta72": 63, "O82–Ta72–C109": 80}, "imaginary_wavenumber_per_cm": 78, "bonded_neighbours_Å": {"Ta72": "O56 1.90, O68 1.92, O66 1.96, O82 1.99, O63 2.06, C109 2.57, C108 2.75", "O82": "H99 0.99, Ta72 1.99, Ru103 2.17", "Ru103": "C125 2.07, C126 2.08, C124 2.09, C120 2.11, C121 2.15, O82 2.17", "C104": "H111 1.08, C110 1.40, C105 1.43", "C105": "C108 1.41, C104 1.43, C106 1.50", "C108": "H117 1.08, C105 1.41, C109 1.42, Ta72 2.75", "C109": "H118 1.08, C108 1.42, C110 1.42, Ta72 2.57", "C110": "H119 1.08, C104 1.40, C109 1.42"}, "bader_charges_e": {"Ta72": 2.95, "O82": -1.23, "Ru103": 0.79, "C104": -0.09, "C105": -0.09, "C108": -0.16, "C109": -0.24, "C110": -0.1, "sum over the atoms from the gas": 0.21}, "gap_eV": {"r²SCAN+rVV10": 1.79, "HSE06-D3(BJ)": 2.74}, "dipole_e_Å": 0.41, "other_bonds_since_the_reactants": "Ta62–O84 formed"}, {"state": "the path's end", "is": "a minimum", "energy_eV": 1.12, "lengths_Å": {"Ru103–O82": 2.15, "C109–Ta72": 2.46, "Ru103–C104": 3.93, "Ru103–C105": 4.02, "Ru103–C108": 4.64, "Ru103–C109": 4.89, "Ru103–C110": 4.51, "O82–Ta72": 2.0}, "bonded_neighbours_Å": {"Ta72": "O68 1.93, O56 1.94, O66 1.94, O82 2.00, O63 2.07, C109 2.46, C108 2.71", "O82": "H99 0.99, Ta72 2.00, Ru103 2.15", "Ru103": "C126 2.08, C124 2.09, C125 2.11, C120 2.12, C121 2.14, O82 2.15, O81 2.19", "C104": "H111 1.08, C110 1.40, C105 1.42", "C105": "C108 1.40, C104 1.42, C106 1.49", "C108": "H117 1.08, C105 1.40, C109 1.43, Ta72 2.71", "C109": "H118 1.08, C110 1.43, C108 1.43, Ta72 2.46", "C110": "H119 1.08, C104 1.40, C109 1.43"}, "bader_charges_e": {"Ta72": 2.93, "O82": -1.23, "Ru103": 0.83, "C104": -0.11, "C105": -0.04, "C108": -0.17, "C109": -0.27, "C110": -0.08, "sum over the atoms from the gas": 0.26}, "gap_eV": {"r²SCAN+rVV10": 1.96, "HSE06-D3(BJ)": 2.95}, "dipole_e_Å": 0.31, "other_bonds_since_the_reactants": "Ta62–O84, Ta72–C108 and O81–Ru103 formed"}]}], "rates": {"about": "Rates are by transition-state theory, from each named method's energies on r²SCAN+rVV10's structures, with a value for each temperature. The spread is the range of the methods' logarithms. rev-vdW-DF2 and optB88-vdW are close kin, so their agreement shows little. Gases are ideal, with their translation, rigid rotation, symmetry number and spin. Calculated vibrations are r²SCAN+rVV10's harmonic ones, of the whole molecule and of the surface's light atoms that it engages. A small imaginary one counts as real, and any under 50 cm⁻¹ is raised to that. Estimated vibrations come from a rule of ours, which turns a gas's rigid motions into soft vibrations and is fitted to calculated ones, so their prefactors are only typical ones. On 919 calculated states, most of them outside that fit, it misses the free energy's thermal part by 12% on average (about 13-fold in a rate at 280 °C), and by far more with bulky ligands, so it's shifted to match a like calculated state where there is one. Every site is taken to cover 0.2 nm², to match the calculated one, to ignore its neighbours and to trap each molecule that strikes it while it's empty. Desorption follows from that by detailed balance. “At once” marks a constant over kT/h, about 10¹³ s⁻¹, where this theory fails and no spread is given. A reaction's rate is how fast an unreacted site is converted for good, if that were its only reaction. A product can fall back until its by-product leaves, or until a further step uses it up, which is assumed to take a second. Only the time that a site spends unreacted is counted, so a rate can exceed that step's. The rate includes the wait for a molecule, so it can't exceed the collisions, and methods that all reach that limit may still differ on the barrier. Tunnelling, other conformers and a weakly bound molecule's free gliding are left out, so the spread isn't the whole error. These are single steps on an ideal face, and not rates of growth.", "celsius": [150, 250, 350, 450], "gas_pressure_Pa": 10, "log10_collisions_with_a_site_per_second": [4.2, 4.1, 4.1, 4.1], "the_whole_molecule": {"vibrations": "calculated", "entropy_of_adsorption_J_per_mol_K_at_250_C_and_1_bar": -188, "desorption": {"log10_prefactor_per_second_at_250_C": 17.7, "arrhenius_activation_energy_eV_at_250_C": {"r²SCAN+rVV10": 1.29, "rev-vdW-DF2": 1.07, "optB88-vdW": 1.43, "HSE06-D3(BJ)": 1.51, "ωB97M-V": 1.36}, "log10_rate_constant_per_second": {"r²SCAN+rVV10": [2.4, 5.3, 7.3, 8.7], "rev-vdW-DF2": [5.0, 7.4, 9.1, 10.2], "optB88-vdW": [0.7, 4.0, 6.2, 7.8], "HSE06-D3(BJ)": [-0.2, 3.2, 5.5, 7.2], "ωB97M-V": [1.5, 4.6, 6.7, 8.2], "spread": [5.2, 4.2, 3.6, 3.0]}}, "log10_share_of_sites_taken_if_it_did_not_react": {"r²SCAN+rVV10": [0.0, -1.2, -3.2, -4.7], "rev-vdW-DF2": [-0.8, -3.3, -5.0, -6.2], "optB88-vdW": [0.0, -0.2, -2.1, -3.7], "HSE06-D3(BJ)": [0.0, -0.1, -1.5, -3.1], "ωB97M-V": [0.0, -0.6, -2.6, -4.1], "spread": [0.8, 3.2, 3.5, 3.1]}}, "reactions": [{"equation": "O–H* + Ru(EtCp)₂ → O–Ru(EtCp)* + EtCpH", "vibrations": "calculated", "over_its_transition_state_from_the_bound_molecule": {"log10_prefactor_per_second_at_250_C": 11.5, "arrhenius_activation_energy_eV_at_250_C": {"r²SCAN+rVV10": 1.51, "rev-vdW-DF2": 1.44, "optB88-vdW": 1.36, "HSE06-D3(BJ)": 1.7, "ωB97M-V": 1.7}, "log10_rate_constant_per_second": {"r²SCAN+rVV10": [-6.5, -3.0, -0.7, 1.0], "rev-vdW-DF2": [-5.6, -2.3, -0.1, 1.5], "optB88-vdW": [-4.7, -1.6, 0.5, 2.0], "HSE06-D3(BJ)": [-8.7, -4.8, -2.2, -0.3], "ωB97M-V": [-8.7, -4.8, -2.2, -0.3], "spread": [4.0, 3.2, 2.7, 2.3]}}, "log10_reverse_rate_constant_per_second": {"r²SCAN+rVV10": [10.4, 10.9, 11.3, 11.5], "rev-vdW-DF2": [10.8, 11.2, 11.5, 11.7], "optB88-vdW": [10.5, 11.0, 11.3, 11.5], "HSE06-D3(BJ)": [11.5, 11.8, 12.0, 12.1], "ωB97M-V": [10.7, 11.1, 11.4, 11.6], "spread": [1.1, 0.9, 0.7, 0.6]}, "desorption_of_its_by_product": {"log10_prefactor_per_second_at_250_C": 19.6, "arrhenius_activation_energy_eV_at_250_C": {"r²SCAN+rVV10": 0.88, "rev-vdW-DF2": 0.76, "optB88-vdW": 0.89, "HSE06-D3(BJ)": 0.74, "ωB97M-V": 0.85}, "log10_rate_constant_per_second": {"r²SCAN+rVV10": [9.1, 11.2, 12.5, "at once"], "rev-vdW-DF2": [10.6, 12.3, "at once", "at once"], "optB88-vdW": [9.1, 11.1, 12.5, "at once"], "HSE06-D3(BJ)": [10.8, 12.5, "at once", "at once"], "ωB97M-V": [9.5, 11.4, 12.7, "at once"], "spread": [1.7, 1.4, null, null]}}, "log10_chance_that_a_colliding_molecule_reacts_before_it_leaves": {"r²SCAN+rVV10": [-10.2, -8.6, -8.0, -7.7], "rev-vdW-DF2": [-11.0, -9.8, -9.2, -8.7], "optB88-vdW": [-6.9, -5.8, -5.7, -5.7], "HSE06-D3(BJ)": [-9.2, -8.1, -7.7, -7.5], "ωB97M-V": [-11.4, -9.6, -8.9, -8.5], "spread": [4.5, 4.0, 3.5, 3.0]}, "log10_rate_per_site_per_second_if_it_were_the_only_reaction": {"r²SCAN+rVV10": [-7.8, -4.5, -4.0, -3.7], "rev-vdW-DF2": [-6.9, -5.7, -5.1, -4.7], "optB88-vdW": [-6.2, -2.1, -1.6, -1.6], "HSE06-D3(BJ)": [-9.5, -4.9, -3.6, -3.4], "ωB97M-V": [-9.9, -5.6, -4.8, -4.5], "spread": [3.7, 3.6, 3.5, 3.1]}}, {"equation": "Ru(EtCp)₂ → Ru(EtCp)* + EtCp*", "note": "By r²SCAN+rVV10 at 150 °C its product mostly falls back, so its rate rests on the assumed further step, and would be higher if that is quicker.", "vibrations": "calculated and estimated", "over_its_transition_state_from_the_bound_molecule": {"log10_prefactor_per_second_at_250_C": 11.5, "log10_rate_constant_per_second": {"r²SCAN+rVV10": [-23.9, -17.1, -12.5, -9.2], "rev-vdW-DF2": [-24.1, -17.3, -12.6, -9.3], "optB88-vdW": [-21.9, -15.5, -11.2, -8.0], "HSE06-D3(BJ)": [-26.4, -19.2, -14.3, -10.7], "ωB97M-V": [-25.0, -18.0, -13.3, -9.8], "spread": [4.5, 3.7, 3.1, 2.7]}}, "log10_rate_per_site_per_second_if_it_were_the_only_reaction": {"r²SCAN+rVV10": [-30.8, -26.4, -24.6, -23.3], "rev-vdW-DF2": [-32.0, -28.8, -26.6, -25.1], "optB88-vdW": [-28.9, -23.9, -22.2, -21.3], "HSE06-D3(BJ)": [-33.4, -27.4, -24.6, -23.3], "ωB97M-V": [-32.6, -27.2, -25.2, -23.8], "spread": [4.5, 4.9, 4.4, 3.8]}}]}, "run_times": ["placing of the adsorbate's starts, by geometry alone: 6 s on 4 vCPUs (AMD EPYC).", "relaxations with a learned potential, and not DFT, 2 runs (135 atoms): 2 to 52 s each on one shared H100.", "anneals by molecular dynamics, and relaxations with a learned potential, and not DFT, 3 runs (118 to 135 atoms): 38 to 62 s each on one shared H100.", "search for poses with the learned potential PET-MAD-S 1.6.0 and D3 (135 atoms): 1,155 s on 16 vCPUs (Intel Xeon).", "r²SCAN+rVV10 relaxation, with the learned potential PET-MAD choosing the steps, 14 runs (102 to 135 atoms): 52 to 410 s each on 16 vCPUs (AMD EPYC).", "r²SCAN+rVV10 single point, with a search for lower electronic states, 16 runs (102 to 135 atoms): 92 to 434 s each on 16 vCPUs (AMD EPYC, Intel Xeon).", "r²SCAN+rVV10 relaxation of a molecule in the DFT code, with the learned potential PET-MAD choosing the steps, 2 runs (33 atoms): 48 to 336 s each on 16 vCPUs (AMD EPYC).", "r²SCAN+rVV10 single point of a molecule in the DFT code, with a search for lower electronic states (33 atoms): 36 s on 16 vCPUs (AMD EPYC).", "search for the step's paths with the learned potential PET-MAD and D3(BJ), 2 runs (135 atoms): 11,827 to 13,512 s each on 16 vCPUs (AMD EPYC).", "first guesses at the step's saddles with the learned potential PET-MAD and D3(BJ), 2 runs (135 atoms): 453 to 526 s each on 16 vCPUs (AMD EPYC).", "searches for saddles and their ends with a learned potential, and not DFT, 6 runs (135 atoms): 31 to 602 s each on one shared H100.", "turning groups about their bonds, with no energies, 2 runs: 2 s each on 4 vCPUs (AMD EPYC, Intel Xeon).", "checks of the proposed structures with the learned potential PET-MAD and D3(BJ), 2 runs (135 atoms): 252 to 288 s each on 8 vCPUs (AMD EPYC).", "r²SCAN+rVV10 search for saddles and their ends in the DFT code, with the learned potential PET-MAD choosing the steps, 2 runs (135 atoms): 3,556 to 5,636 s each on 16 vCPUs (AMD EPYC).", "r²SCAN+rVV10 relaxation of a molecule in the DFT code, with the learned potential PET-MAD choosing the steps (17 atoms): 42 s on 8 vCPUs (AMD EPYC).", "r²SCAN+rVV10 single point of a molecule in the DFT code, with a search for lower electronic states (17 atoms): 74 s on 8 vCPUs (AMD EPYC).", "rev-vdW-DF2 single point of a molecule in the DFT code, with a search for lower electronic states (33 atoms): 32 s on 16 vCPUs (AMD EPYC).", "optB88-vdW single point of a molecule in the DFT code, with a search for lower electronic states (33 atoms): 22 s on 16 vCPUs (AMD EPYC).", "HSE06-D3(BJ) single point of a molecule in the DFT code, with a search for lower electronic states (33 atoms): 10 s on one H200.", "ωB97M-V single point of a molecule in the DFT code, with a search for lower electronic states (33 atoms): 20 s on one H200.", "rev-vdW-DF2 single point of a molecule in the DFT code, with a search for lower electronic states (17 atoms): 29 s on 8 vCPUs (AMD EPYC).", "optB88-vdW single point of a molecule in the DFT code, with a search for lower electronic states (17 atoms): 31 s on 8 vCPUs (AMD EPYC).", "HSE06-D3(BJ) single point of a molecule in the DFT code, with a search for lower electronic states (17 atoms): 42 s on 8 vCPUs (AMD EPYC).", "ωB97M-V single point of a molecule in the DFT code, with a search for lower electronic states (17 atoms): 105 s on 8 vCPUs (AMD EPYC).", "rev-vdW-DF2 single point, with a search for lower electronic states, 2 runs (102 to 135 atoms): 52 to 99 s each on 16 vCPUs (AMD EPYC).", "optB88-vdW single point, with a search for lower electronic states, 2 runs (102 to 135 atoms): 84 to 87 s each on 16 vCPUs (AMD EPYC, Intel Xeon).", "HSE06-D3(BJ) single point, with a search for lower electronic states, 2 runs (102 to 135 atoms): 20 to 25 s each on one H200.", "ωB97M-V single point, with a search for lower electronic states, 2 runs (102 to 135 atoms): 53 to 54 s each on one H200.", "rev-vdW-DF2 single points on 4 structures in the DFT code, with a search for lower electronic states, 2 runs (135 atoms): 286 to 392 s each on 16 vCPUs (AMD EPYC, Intel Xeon).", "optB88-vdW single points on 4 structures in the DFT code, with a search for lower electronic states, 2 runs (135 atoms): 370 to 429 s each on 16 vCPUs (AMD EPYC, Intel Xeon).", "HSE06-D3(BJ) single points on 4 structures in the DFT code, with a search for lower electronic states (135 atoms): 97 s on one H200.", "ωB97M-V single points on 4 structures in the DFT code, with a search for lower electronic states, 2 runs (135 atoms): 255 to 303 s each on one H200.", "HSE06-D3(BJ) single points on 4 structures in the DFT code, with a search for lower electronic states (135 atoms): 106 s on one H100.", "r²SCAN+rVV10 force constants by finite differences in the DFT code, 14 runs (33 to 135 atoms): 307 to 1,847 s each on 16 vCPUs (AMD EPYC).", "r²SCAN+rVV10 force constants by finite differences in the DFT code (17 atoms): 596 s on 8 vCPUs (AMD EPYC)."]}